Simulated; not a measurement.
{"formula": "C6H5BrN2", "space_group": "P2_1/c", "property": "orbital make-up of the electronic states", "method": {"name": "r²SCAN+rVV10, with Löwdin's projections of the states", "program": "our DFT code", "known_error": "In our tests on 61 crystals, our DFT code and VASP agreed within 0.05 eV on a centre and 1 point on a share nine times in ten, but another choice of orbitals often changes a share by 10 to 60% of itself, and typically moves a centre by 0.1 eV, or by 0.3 for an early metal's d and 0.7 for a metal's p."}, "notes": ["Our DFT code projects the states on free atoms' orbitals, made orthogonal by Löwdin's method, and our own script averages over energy, so counts and shares are approximate.", "A shell's centre is the mean energy of the middle 80% of its filled states, over all its element's atoms, and its marks are the means around their 10% and 90% points. Its count includes its share of the bonds, so a formally empty shell has one too.", "What a shell has below the lowest energy that is counted, as in the 2s bands of N, O and F, is left out, so its count can be short.", "Energies are from the valence-band top, and states are counted down to −12 eV. A shell may have gaps between its marks, so its centre is a mean and needn't be a level. Weight in a distant band can pull a mark far out, and the centre too.", "The shares of the highest filled and the lowest empty state are means over any states that are degenerate with them. Those within 0.3 eV can differ, since a flatter band nearby can outweigh that state.", "The rest of the states lies in shells that aren't named, such as most elements' outer s, or in no orbital, as between the atoms.", "These states are calculated without spin–orbit coupling, which would split Br 4p."], "caution": "The crystal's structure or ground state is in some doubt; see the notes after the results.", "structure": {"cell": {"a": 7.198, "b": 12.221, "c": 8.537, "beta": 118.67}, "sites": [["C", "4e", 0.0705, 0.1424, 0.4593], ["C", "4e", 0.0986, 0.6824, 0.2043], ["C", "4e", 0.1425, 0.7052, 0.7258], ["C", "4e", 0.2215, 0.6091, 0.3399], ["C", "4e", 0.3089, 0.67, 0.8842], ["C", "4e", 0.3878, 0.6496, 0.4946], ["H", "4e", 0.0477, 0.6473, 0.6213], ["H", "4e", 0.1889, 0.5223, 0.3271], ["H", "4e", 0.3538, 0.5847, 0.9124], ["H", "4e", 0.4888, 0.5987, 0.6072], ["H", "4e", 0.4548, 0.209, 0.3691], ["N", "4e", 0.2025, 0.1103, 0.5943], ["N", "4e", 0.4245, 0.7426, 0.0119], ["Br", "4e", 0.2832, 0.0864, 0.1736]], "relaxed_in": "r²SCAN+rVV10", "starting_structure": "a measured one from the Crystallography Open Database"}, "values": {"filled_shells": {"C 2p": {"electrons_per_atom": 2.5, "centre_eV": -5.35, "lower_mark_eV": -8.9, "upper_mark_eV": -2.3}, "H 1s": {"electrons_per_atom": 0.6, "centre_eV": -6.51, "lower_mark_eV": -9.6, "upper_mark_eV": -4.5}, "N 2p": {"electrons_per_atom": 3.2, "centre_eV": -4.81, "lower_mark_eV": -8.9, "upper_mark_eV": -2.6}, "Br 4p": {"electrons_per_atom": 5.7, "centre_eV": -0.33, "lower_mark_eV": -0.8, "upper_mark_eV": -0.1}}, "shares_within_0.3_eV_of_the_valence_band_top_percent": {"Br 4p": 93, "C 2p": 4, "N 2p": 1, "the rest": 2}, "shares_within_0.3_eV_of_the_conduction_band_bottom_percent": {"C 2p": 64, "N 2p": 31, "Br 4p": 2, "the rest": 3}, "shares_of_the_highest_filled_state_percent": {"Br 4p": 91, "C 2p": 7, "N 2p": 1, "the rest": 1}, "shares_of_the_lowest_empty_state_percent": {"C 2p": 63, "N 2p": 31, "Br 4p": 1, "H 1s": 1, "the rest": 3}}, "ground_state": {"method": "r²SCAN+rVV10", "program": "our DFT code", "energy_above_hull_meV_per_atom": 300, "magnetic_order": "none"}, "notes_on_the_results": {"notes": ["The remaining notes are on the crystal's structure and ground state.", "In our tests on crystals of molecules, so narrow a gap in r²SCAN+rVV10 was typically 25 to 40% narrower than HSE06's, which may itself be too narrow."]}, "run_times": {"this_property": ["Our DFT code, r²SCAN+rVV10 single point with density of states (56 atoms, 48 k-points, 360-point k-mesh for the density of states): 2.0 min on 16 vCPUs (AMD EPYC)."]}}